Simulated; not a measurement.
{"material": "amorphous SiO₂/largely crystalline HfO₂ with an oxide layer of 75% In and 25% Ho", "family": "dipole layers between amorphous silica and largely crystalline hafnia", "design": {"dopant": "Ho", "codopant": "In", "share": 75}, "added_cations_1e14_per_cm2": {"Ho": 1.81, "In": 5.44}, "method": "Learned potentials made this structure. NEP89 quenched the two films, and PET-MAD relaxed them, and then, with every mass set to 25 u, melted the middle of the stack at 5000 K, held it at 3200 K for 4.5 ps, cooled it to 1400 K in 9 ps and then to 100 K, and relaxed it. r²SCAN in our DFT code at 500 eV (PAW, Γ point, dipole correction) then relaxed it for up to 12 steps, towards 0.12 eV/Å. Atoms tagged 0 stayed where the potentials put them, and those tagged 2 moved as one body. The undoped stacks' and crystalline oxides' values were calculated beforehand in our DFT code, with the same PAW files. A threshold shift is the vacuum step of a blank, which is the same stack with a layer of HfO₂, less this stack's. The learned potential is poor for open 4f shells, so it melted Y in place of Ho, and only the DFT relaxation tells the two apart. There Ho is trivalent, with its 4f electrons held in the core, so their levels are left out of the gap.", "check_against_measurements": "This method missed its check: for six elements, differences between mean shifts were 0.32 V off, where 0.25 was allowed and predicting no change gives 0.44. That supports a large change's direction, and not its size. The other quantities are unchecked. No measured shift was compared for Ho. No measured shift was compared for In.", "limits": "There is no silicon channel, gate metal or fixed charge, and the layer was put at the interface by hand. The potentials have no explicit long-range electrostatics. PET-MAD's energies favour large dipoles more than r²SCAN's do, so it probably exaggerates differences between layers. The slab's free faces can set its gap. The melt's height is fixed by an assumed volume for each oxide, which the added thickness mostly repeats.", "note": "This is one small glass. Its step scatters from glass to glass by 0.6 to 1.2 V, depending on the layer, so only the mean of many is a prediction. A state's shares are as our DFT code divides it among the atoms, and another division would give other shares.", "caution": "Some of these results are doubtful; see the notes after them.", "zero_of_the_shifts": "The blank only adds HfO₂ to HfO₂, which should shift nothing, yet its vacuum step lies 0.26 ± 0.05 V from that of the stack with no layer, for an unknown cause. So the zero of these shifts is unsure by about that much, and those from the blank were mostly more negative than the measured ones. This layer's mean shift is negative from the blank and positive from the stack with no layer, so the calculation doesn't show which way it moves a threshold.", "threshold_shift_of_all_cells_V": {"mean": -0.193, "standard_error": 0.067, "cells": 126, "mean_from_the_stack_with_no_layer": 0.059}, "r2SCAN": {"vacuum_step_hafnia_less_silica_eV": -1.523, "slab_gap_eV": 2.603, "highest_filled_state_shares": {"Si": 0.0, "O": 0.95, "Hf": 0.05, "In": 0.0, "Ho": 0.0}, "lowest_empty_state_shares": {"Si": 0.0, "O": 0.46, "Hf": 0.07, "In": 0.46, "Ho": 0.0}, "threshold_shift_V": -0.41, "largest_force_left_eV_per_angstrom": 0.112, "dopants": {"Ho": {"effective_coordination_number": 5.29, "oxygen_bond_angstrom": 2.254, "share_of_its_oxygens_on_Si": 0.33, "share_of_its_oxygens_on_Hf": 0.75}, "In": {"effective_coordination_number": 4.6, "oxygen_bond_angstrom": 2.116, "share_of_its_oxygens_on_Si": 0.5, "share_of_its_oxygens_on_Hf": 0.65}}, "Si_O_Si_bridges": 39, "oxygens_on_one_Si": 18, "O_O_bonds": 0}, "structure_from_the_learned_potentials": {"cell_angstrom": [10.5, 10.5, 29.0], "elements": "Si O O O O Si Si O O O Si O Si O O Si Si O Si Si O O O O O O O Si O O Si O O O O O O O Si O Si Si O O Si O Si O O O O Si O O O O Si O O O Si O O Si O O Si O O Si Si Si O Hf Hf O O O O O O O O Hf O Hf O O O O O Hf O Hf O Hf O O O O O Hf Hf O O Hf Hf O O O O O Hf Hf O O O O Hf Hf O O O O Hf Hf O O O O Hf Hf O O Hf Hf O Hf Hf O O O Hf O In In O O Ho O O In In O Ho O O O In O In O O O", "tags": "00000101101101110010101010110010110000110110010101101101111000011010010022122212111111222121212112212111221211122211112212211211122222211221221111111111111111111111", "positions_angstrom": [[2.89, 8.423, 5.751], [7.888, 6.806, 6.099], [8.286, 2.009, 7.077], [9.665, 8.575, 5.603], [4.387, 8.602, 5.176], [10.069, 1.134, 12.727], [6.776, 9.222, 8.632], [4.122, 3.518, 9.72], [0.574, 5.017, 13.04], [8.072, 8.752, 7.769], [1.194, 8.017, 16.813], [10.355, 5.512, 10.396], [1.938, 3.24, 6.818], [7.046, 10.492, 9.641], [5.611, 7.068, 12.015], [8.826, 5.368, 9.908], [1.843, 8.073, 8.292], [3.144, 2.26, 6.338], [8.477, 9.154, 13.433], [1.388, 6.0, 6.293], [5.995, 2.092, 10.516], [4.971, 0.527, 5.586], [1.073, 7.246, 11.812], [1.742, 9.541, 5.394], [8.337, 3.905, 10.324], [8.966, 5.626, 8.287], [7.983, 6.451, 10.788], [5.801, 4.28, 14.724], [0.643, 9.047, 7.751], [0.4, 2.81, 6.514], [0.533, 1.013, 10.025], [2.182, 4.626, 6.055], [8.951, 7.785, 14.102], [4.468, 5.163, 14.491], [7.006, 9.18, 5.341], [5.868, 2.868, 6.03], [1.496, 6.551, 7.824], [10.315, 5.756, 5.995], [1.576, 8.702, 11.122], [6.376, 8.074, 9.694], [8.16, 8.385, 6.174], [6.246, 0.505, 10.996], [1.197, 6.567, 15.994], [10.125, 0.452, 6.123], [8.85, 5.644, 6.664], [1.903, 1.901, 10.291], [0.329, 9.528, 6.213], [2.321, 8.105, 9.81], [4.987, 1.571, 8.089], [9.991, 1.522, 11.157], [2.471, 9.395, 12.246], [9.874, 1.693, 7.095], [0.717, 9.928, 10.42], [7.045, 1.05, 12.371], [2.157, 7.042, 5.316], [5.037, 10.123, 11.473], [6.875, 7.576, 11.17], [2.122, 4.586, 10.948], [7.59, 8.777, 12.091], [5.635, 9.435, 7.506], [4.702, 1.822, 6.497], [6.578, 3.609, 8.392], [3.113, 8.473, 7.368], [0.954, 5.583, 11.538], [0.856, 9.183, 15.766], [1.97, 3.516, 8.403], [2.512, 3.39, 9.9], [10.328, 1.296, 8.58], [8.047, 4.34, 6.2], [5.416, 2.738, 9.15], [7.188, 3.207, 6.922], [5.518, 9.542, 5.892], [3.521, 2.145, 21.997], [0.02, 0.674, 23.39], [3.523, 2.618, 16.396], [7.016, 2.144, 22.001], [5.265, 4.632, 23.767], [5.271, 7.073, 23.817], [5.187, 8.434, 20.255], [5.272, 9.881, 23.763], [8.804, 2.706, 20.23], [4.893, 6.263, 18.75], [7.673, 0.516, 18.81], [3.5, 7.774, 19.304], [8.786, 8.826, 20.138], [0.111, 2.236, 19.451], [0.017, 4.672, 21.81], [0.015, 7.396, 22.004], [0.025, 9.923, 21.805], [10.22, 4.015, 18.358], [1.773, 9.878, 23.761], [8.567, 4.284, 16.997], [3.518, 4.673, 21.811], [3.542, 0.757, 19.795], [0.018, 2.147, 22.003], [6.303, 6.616, 17.436], [2.363, 6.041, 19.451], [3.518, 7.393, 22.007], [8.766, 4.632, 23.765], [6.762, 4.081, 13.476], [7.023, 7.392, 21.998], [3.412, 6.382, 15.636], [0.097, 3.194, 14.669], [1.659, 3.429, 20.144], [1.772, 1.82, 23.813], [3.521, 0.674, 23.388], [4.743, 9.596, 16.592], [8.764, 7.076, 23.824], [10.147, 0.614, 18.319], [0.24, 8.141, 18.108], [8.076, 5.922, 17.982], [3.524, 9.918, 21.806], [7.019, 5.926, 23.394], [8.767, 3.262, 22.292], [3.296, 0.568, 16.112], [0.925, 1.394, 13.594], [4.603, 9.83, 14.378], [6.124, 0.46, 16.415], [7.017, 0.676, 23.392], [8.768, 8.512, 22.289], [5.203, 2.726, 15.091], [1.766, 4.628, 23.765], [8.772, 9.885, 23.757], [5.054, 7.522, 16.055], [6.894, 2.253, 19.586], [1.768, 8.509, 22.289], [3.51, 2.216, 18.416], [1.836, 8.577, 20.193], [5.318, 3.405, 20.134], [5.266, 1.825, 23.82], [5.267, 3.264, 22.292], [5.271, 8.51, 22.29], [1.762, 7.071, 23.819], [7.019, 9.922, 21.809], [0.014, 5.924, 23.395], [6.857, 9.482, 19.69], [1.479, 0.743, 19.984], [1.769, 3.262, 22.29], [3.515, 5.924, 23.397], [9.467, 2.42, 16.092], [8.766, 1.825, 23.819], [7.02, 4.67, 21.81], [0.137, 9.551, 19.566], [3.612, 4.585, 17.041], [10.426, 6.522, 14.348], [6.07, 0.808, 14.272], [5.557, 0.719, 20.054], [1.852, 3.084, 15.523], [8.347, 0.691, 16.77], [7.371, 2.849, 17.75], [9.169, 2.363, 13.337], [4.383, 8.492, 12.737], [0.554, 5.28, 19.775], [6.466, 8.61, 17.87], [2.191, 10.11, 14.391], [7.807, 10.085, 14.611], [2.805, 7.886, 17.27], [9.755, 10.057, 12.92], [7.635, 3.084, 11.982], [9.586, 4.85, 15.306], [3.72, 4.39, 19.203], [2.981, 7.702, 14.237], [3.835, 9.78, 18.505], [6.636, 4.941, 16.017]]}, "structure_after_r2SCAN": {"cell_angstrom": [10.5, 10.5, 29.0], "elements": "Si O O O O Si Si O O O Si O Si O O Si Si O Si Si O O O O O O O Si O O Si O O O O O O O Si O Si Si O O Si O Si O O O O Si O O O O Si O O O Si O O Si O O Si O O Si Si Si O Hf Hf O O O O O O O O Hf O Hf O O O O O Hf O Hf O Hf O O O O O Hf Hf O O Hf Hf O O O O O Hf Hf O O O O Hf Hf O O O O Hf Hf O O O O Hf Hf O O Hf Hf O Hf Hf O O O Hf O In In O O Ho O O In In O Ho O O O In O In O O O", "tags": "00000101101101110010101010110010110000110110010101101101111000011010010022122212111111222121212112212111221211122211112212211211122222211221221111111111111111111111", "positions_angstrom": [[2.89, 8.423, 5.751], [7.888, 6.806, 6.099], [8.286, 2.009, 7.077], [9.665, 8.575, 5.603], [4.387, 8.602, 5.176], [10.142, 1.034, 12.709], [6.776, 9.222, 8.632], [4.14, 3.498, 9.723], [0.668, 4.986, 12.95], [8.072, 8.752, 7.769], [1.376, 7.938, 16.67], [10.423, 5.608, 10.34], [1.938, 3.24, 6.818], [7.091, 10.502, 9.594], [5.662, 7.012, 11.972], [8.901, 5.344, 9.883], [1.843, 8.073, 8.292], [3.144, 2.26, 6.338], [8.571, 9.072, 13.389], [1.388, 6.0, 6.293], [6.046, 2.096, 10.5], [4.971, 0.527, 5.586], [1.115, 7.274, 11.823], [1.742, 9.541, 5.394], [8.538, 3.832, 10.247], [8.966, 5.626, 8.287], [7.995, 6.354, 10.771], [5.964, 4.274, 14.546], [0.643, 9.047, 7.751], [0.4, 2.81, 6.514], [0.547, 1.017, 10.009], [2.182, 4.626, 6.055], [9.017, 7.708, 14.087], [4.626, 5.144, 14.308], [7.006, 9.18, 5.341], [5.868, 2.868, 6.03], [1.496, 6.551, 7.824], [10.315, 5.756, 5.995], [1.619, 8.719, 11.099], [6.423, 8.062, 9.692], [8.16, 8.385, 6.174], [6.301, 0.507, 10.942], [1.375, 6.478, 15.879], [10.125, 0.452, 6.123], [8.85, 5.644, 6.664], [1.893, 1.931, 10.309], [0.329, 9.528, 6.213], [2.345, 8.076, 9.802], [4.987, 1.571, 8.089], [9.984, 1.464, 11.15], [2.554, 9.419, 12.178], [9.874, 1.693, 7.095], [0.766, 9.934, 10.382], [7.17, 0.987, 12.281], [2.157, 7.042, 5.316], [5.095, 10.124, 11.413], [6.933, 7.514, 11.143], [2.193, 4.642, 10.88], [7.677, 8.697, 12.058], [5.635, 9.435, 7.506], [4.702, 1.822, 6.497], [6.578, 3.609, 8.392], [3.113, 8.473, 7.368], [1.024, 5.614, 11.479], [1.003, 9.081, 15.608], [1.97, 3.516, 8.403], [2.534, 3.397, 9.886], [10.328, 1.296, 8.58], [8.047, 4.34, 6.2], [5.431, 2.731, 9.147], [7.188, 3.207, 6.922], [5.518, 9.542, 5.892], [3.733, 2.149, 21.767], [0.232, 0.679, 23.16], [3.701, 2.599, 16.218], [7.228, 2.148, 21.772], [5.477, 4.636, 23.537], [5.483, 7.077, 23.588], [5.401, 8.424, 20.042], [5.484, 9.886, 23.533], [9.012, 2.714, 19.998], [5.104, 6.241, 18.58], [7.899, 0.506, 18.644], [3.705, 7.748, 19.129], [8.993, 8.816, 19.926], [0.315, 2.239, 19.214], [0.229, 4.676, 21.58], [0.227, 7.4, 21.775], [0.237, 9.928, 21.576], [10.412, 4.012, 18.132], [1.985, 9.883, 23.531], [8.731, 4.259, 16.821], [3.73, 4.677, 21.582], [3.74, 0.737, 19.601], [0.23, 2.151, 21.774], [6.505, 6.587, 17.264], [2.564, 6.037, 19.268], [3.73, 7.398, 21.778], [8.978, 4.636, 23.536], [6.93, 4.089, 13.301], [7.235, 7.396, 21.769], [3.587, 6.34, 15.486], [0.261, 3.172, 14.539], [1.855, 3.44, 19.916], [1.984, 1.824, 23.584], [3.733, 0.678, 23.158], [4.927, 9.558, 16.426], [8.976, 7.08, 23.595], [10.329, 0.593, 18.116], [0.426, 8.063, 17.964], [8.264, 5.88, 17.838], [3.736, 9.922, 21.577], [7.231, 5.93, 23.164], [8.979, 3.266, 22.062], [3.45, 0.553, 15.956], [1.039, 1.319, 13.493], [4.761, 9.791, 14.263], [6.263, 0.474, 16.304], [7.229, 0.681, 23.163], [8.98, 8.516, 22.06], [5.375, 2.718, 14.916], [1.978, 4.632, 23.536], [8.984, 9.889, 23.528], [5.222, 7.475, 15.901], [7.095, 2.23, 19.382], [1.98, 8.514, 22.06], [3.695, 2.199, 18.225], [2.049, 8.588, 19.98], [5.519, 3.387, 19.913], [5.478, 1.829, 23.59], [5.479, 3.268, 22.062], [5.483, 8.514, 22.061], [1.974, 7.075, 23.59], [7.231, 9.926, 21.579], [0.226, 5.928, 23.166], [7.067, 9.464, 19.471], [1.683, 0.735, 19.752], [1.981, 3.266, 22.06], [3.727, 5.928, 23.167], [9.702, 2.41, 16.009], [8.978, 1.829, 23.589], [7.232, 4.674, 21.581], [0.336, 9.548, 19.358], [3.807, 4.566, 16.856], [10.577, 6.526, 14.258], [6.2, 0.796, 14.163], [5.759, 0.695, 19.825], [2.032, 3.062, 15.348], [8.488, 0.728, 16.618], [7.542, 2.782, 17.524], [9.246, 2.246, 13.356], [4.454, 8.47, 12.636], [0.722, 5.31, 19.523], [6.693, 8.584, 17.656], [2.327, 10.099, 14.312], [7.924, 10.054, 14.531], [2.983, 7.859, 17.107], [9.868, 9.947, 12.867], [7.825, 2.997, 11.89], [9.729, 4.822, 15.153], [3.899, 4.374, 19.017], [3.088, 7.69, 14.128], [4.028, 9.753, 18.316], [6.8, 4.921, 15.843]]}, "notes_on_the_results": {"known_limit": "Where our DFT code holds a lanthanide's 4f shell in the core, it uses pslibrary's PAW files with an added f projector. That projector was set by agreement with VASP, so a repeat in VASP isn't wholly independent. "}, "run_times": ["melt and quench of 2 cells with the learned potential PET-MAD, 64 runs (164 atoms): 1,989 to 6,169 s each on 4 vCPUs (AMD EPYC, Intel Xeon).", "r²SCAN relaxation in our DFT code, 128 runs (164 atoms): 141 to 1,187 s each on 16 vCPUs (AMD EPYC, Intel Xeon).", "HSE06 single point in our DFT code, 4 runs (164 atoms): 423 to 1,317 s each on 16 vCPUs (AMD EPYC, Intel Xeon)."]}